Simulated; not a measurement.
{"formula": "Sr2PuCl8", "space_group": "C2/m", "property": "relaxed structure and formation energy", "method": {"name": "r²SCAN+U (U = 1 eV on Pu)", "program": "dft", "known_error": "On 18 oxides and halides of Np and Pu in our tests, each left out of the fit of its elements' energies, it missed measured formation enthalpies by 0.04 eV per atom on average, but, partly against estimated enthalpies, it put some halides 0.05 to 0.27 too low."}, "notes": ["A learned potential took the relaxation's first steps, and DFT finished it. No distortion of lower symmetry was looked for, except any that an order of spins or orbitals brings, so the crystal may be unstable against one.", "The values with spin–orbit coupling rest on a further run, with no atom moved and the spins started along c. All the others leave it out.", "The hull is built from a list of measured and predicted phases of these elements, in the same method. Most of those were relaxed by a learned potential and then loosely by DFT, which in a few left the potential's cell as it was.", "The energies of the metals with a U, and of O₂, F₂ and Cl₂, each have a shift that is fitted to measured formation enthalpies.", "The density takes Pu's mass number as 244.", "A label such as Cl1 counts that element's sites, in the structure's order.", "The formation energy is relative to fcc Sr (ferromagnetic in r²SCAN, unlike the real metal; the moments lower that metal by about 8 meV per Sr atom), Pu's fitted energy and Cl₂'s fitted energy.", "Our list of phases has no other structure of this formula, so none was compared.", "The moments on plutonium are the spins alone, without the orbital moment, which opposes the spin and is usually as large or larger. The real moments on plutonium, and their order, may be quite different, or they may vanish.", "Plutonium has no stable isotope, so this crystal is radioactive.", "The formation energy isn't corrected for spin–orbit coupling.", "In our tests on NpO₂ and PuO₂, the gap in r²SCAN+U was 0.9 to 1.4 eV too narrow (against the measured gaps in McCleskey et al., J. Appl. Phys. 113, 013515, 2013).", "r²SCAN+U can choose the wrong magnetic order, or give one to a crystal that really has none."], "caution": "Some of these results are doubtful; see the notes after them.", "values": {"formation_energy_eV_per_atom": -2.438, "energy_above_hull_meV_per_atom": 32, "band_gap_eV": 1.35, "gap_is_direct": false, "least_direct_gap_eV": 1.4, "density_g_per_cm3": 3.57, "volume_Å3_per_atom": 29.75, "magnetic_order": "ferromagnetic", "kind_of_order_is_decided_in_this_method": false, "net_moment_μB_per_formula_unit": 4.0, "band_gap_with_spin_orbit_eV": 1.36, "dimensions_of_bonding": 3, "is_polar": false, "nearest_neighbours_Å": {"Pu–Cl": 2.55, "Sr–Cl": 2.86}, "neighbours": {"Sr": "8 Cl at 2.86 to 3.25 Å [distorted SrCl₈ triangular dodecahedron]", "Pu": "6 Cl (2 at 2.55 and 4 at 2.63 Å) [PuCl₆ octahedron, angles 84 to 96°]", "Cl1": "1 Pu at 2.55 Å and 1 Sr at 2.99 Å", "Cl2": "3 Sr (1 at 2.86, 1 at 2.97 and 1 at 3.13 Å)", "Cl3": "1 Pu at 2.63 Å and 2 Sr at 3.01 and 3.25 Å"}, "lowest_mixture_of_other_formulas": [{"formula": "SrCl2", "space_group": "Fm-3m", "share_of_atoms": 0.545, "formation_energy_eV_per_atom": -2.837, "structure_is_from": "the Materials Project"}, {"formula": "PuCl4", "space_group": "I4_1/a", "share_of_atoms": 0.455, "formation_energy_eV_per_atom": -2.027, "structure_is_by_analogy": true}], "energy_above_that_mixture_meV_per_atom": 32}, "structure": {"cell": {"a": 12.428, "b": 9.423, "c": 5.917, "beta": 109.17}, "sites": [["Sr", "4i", 0.3464, 0, 0.6323], ["Pu", "2a", 0, 0, 0], ["Cl", "4i", 0.128, 0, 0.7406], ["Cl", "4i", 0.4097, 0, 0.1893], ["Cl", "8j", 0.1469, 0.1874, 0.257]], "relaxed_in": "r²SCAN+U (U = 1 eV on Pu)", "before_relaxation": {"source": "a calculated one from the Alexandria database", "space_group": "C2/m", "cell": {"a": 12.461, "b": 9.58, "c": 5.988, "beta": 109.65}, "sites": [["Sr", "4i", 0.3469, 0, 0.6329], ["Pu", "2a", 0, 0, 0], ["Cl", "4i", 0.1268, 0, 0.7461], ["Cl", "4i", 0.4094, 0, 0.1909], ["Cl", "8j", 0.1412, 0.188, 0.263]]}}, "notes_on_the_results": {"notes": ["The lowest orders that were compared lie within 1 meV per magnetic atom of each other, so in this method the crystal would order only below about 10 K, if at all, unless other pairs of spins couple more strongly.", "Through its 8 Cl, Sr shares edges with 4 Sr and 1 Pu, and corners with 2 Sr and 3 Pu. Through its 6 Cl, Pu shares edges with 2 Sr, and corners with 6 Sr.", "The magnetic order is undecided, since the lowest states are too close to rank with confidence.", "The gap depends on the order: in r²SCAN+U and on the same k-points, another state, with opposed spins and no net moment, has a gap that is 0.08 eV wider.", "Occupations of the f shells' natural orbitals, out of 1 for each spin, with U = 1 eV on Pu: Pu, majority 0.99 × 4, 0.23, 0.17, 0.06 and minority 0.14, 0.11, 0.08, 0.04 × 2, 0.03, 0.00. These 5f orbitals are found without spin–orbit coupling, which would mix them, so the real states are combinations of them.", "The electrons with a U may settle in several states, and this is the lowest that a search found in this cell.", "The band gap is indirect, from Γ to the zone-boundary point k = (1, 0, 0). Both edges of the gap belong to the majority spin. The least direct gap within one spin lies at Γ. Here k is in the reciprocal axes of the conventional cell."]}, "run_times": {"relaxation_and_ground_state": ["The learned potential PET-OMat, first guess at the structure, which DFT may not use (11 atoms): 7 s on 4 vCPUs (Intel Xeon).", "r²SCAN+U single point, 12 runs (spin-polarised): from 22 s (11 atoms, 18 k-points, light settings) to 69 s (22 atoms, 15 k-points, light settings) on 4 vCPUs (Intel Xeon), summing to 8.0 min.", "r²SCAN+U single point, 5 runs (spin-polarised): from 23 s (22 atoms, 16 k-points, light settings) to 57 s (11 atoms, 147 k-points) on 16 vCPUs (Intel Xeon), summing to 3.4 min.", "r²SCAN+U search for the lowest filling of the orbitals, 2 runs (11 atoms, spin-polarised, light settings): 20 s (12 k-points) and 22 s (9 k-points) on 4 vCPUs (Intel Xeon).", "r²SCAN+U relaxation (11 atoms, 32 k-points, spin-polarised, 6 steps): 66 s on 16 vCPUs (Intel Xeon).", "r²SCAN+U single point with band energies, 2 runs (11 atoms, 120 k-points, spin-polarised): 37 s (bands at 38 k-points) and 38 s (bands at 89 k-points) on 16 vCPUs (Intel Xeon).", "r²SCAN+U single point with band energies (11 atoms, 24 k-points, bands at 15 k-points, spin-polarised): 43 s on 4 vCPUs (Intel Xeon).", "r²SCAN+U+SOC single point with band energies (11 atoms, 24 k-points, bands at 15 k-points): 89 s on 16 vCPUs (Intel Xeon).", "Together these used 2.6 vCPU-hours."]}}